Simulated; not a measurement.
{"formula": "Cs2NiPu3O12", "space_group": "R-3m", "property": "effective masses", "method": {"name": "r²SCAN without spin–orbit coupling or phonons, as the bare bands' conductivity masses, averaged over each edge's carriers at 300 K", "program": "The DFT code and BoltzTraP2 26.3.1", "known_error": "We have no test on magnets or on bands as narrow as its electrons', whose masses depend strongly on the functional, and whose real carriers often hop as small polarons."}, "notes": ["A carrier's mass is the harmonic mean over directions.", "The distance to the next band is the least at one k-point, among the states within 0.1 eV of the edge.", "The masses are averaged over magnetic domains.", "A density-of-states mass is that of one band with both spins which would hold as many carriers.", "The moments are held in their order, which a real crystal may have lost at 300 K. Another order, even of nearly the same energy, can halve or double a heavy mass.", "Values are capped at 50 mₑ. A heavier mass is only rough, and the interpolation's noise can make it far too light.", "In reality an actinide's 5f bands are much changed by spin–orbit coupling and by correlation, which are left out, so the figures for any edge that is made of them are only a rough guide.", "Coordinates of k are in the reciprocal axes of the conventional cell.", "The remaining notes are on the crystal's structure and ground state.", "A partly filled 5f shell has several states in r²SCAN, and a calculation can end in one that is up to 0.1 eV per atom above the lowest, with another gap and another ranking of the magnetic orders.", "r²SCAN puts the filled 5f levels of plutonium too high and the empty ones too low, so the real gap may be much wider than r²SCAN's, as it was by 1.5 to 2 eV in our tests of three dioxides.", "With spin–orbit coupling a gap in r²SCAN is usually too narrow, so it needn't be nearer the real one than the gap without.", "r²SCAN can choose the wrong magnetic order, or give one to a crystal that really has none."], "caution": "Some of these results are doubtful; see the notes after them.", "structure": {"cell": {"a": 7.805, "c": 17.255}, "sites": [["Cs", "6c", 0, 0, 0.3744], ["Ni", "3a", 0, 0, 0], ["Pu", "9d", 0.5, 0, 0.5], ["O", "18h", 0.1229, 0.8771, 0.9355], ["O", "18h", 0.1294, 0.8706, 0.1955]], "relaxed_in": "r²SCAN", "starting_structure": "a calculated one from the Alexandria database"}, "values": {"electron_mass_mₑ": 11, "electron_masses_by_direction_mₑ": {"in the ab plane": 7.4, "along c": "over 50"}, "electron_density_of_states_mass_mₑ": 5.2, "effective_density_of_conduction_states_at_300_K_per_cm3": 3e+20, "conduction_bottom_at": "zone-boundary point k = (0.5, 0, 0.5)", "distance_to_the_next_conduction_band_of_its_spin_eV": 0.0, "distance_to_the_conduction_bottom_of_the_other_spin_eV": 0.34, "hole_mass_mₑ": 2.5, "hole_masses_by_direction_mₑ": {"in the ab plane": 2.0, "along c": 5.0}, "hole_density_of_states_mass_mₑ": 1.5, "effective_density_of_valence_states_at_300_K_per_cm3": 4.5e+19, "valence_top_at": "zone-boundary point k = (0.5, 0, 0.5)", "distance_to_the_next_valence_band_of_its_spin_eV": 0.53, "distance_to_the_valence_top_of_the_other_spin_eV": 0.39}, "ground_state": {"method": "r²SCAN", "program": "dft", "energy_above_hull_meV_per_atom": 42, "magnetic_order": "ferromagnetic"}, "notes_on_the_results": {"notes": ["Electrons, whose edge lies at the zone-boundary point k = (0.5, 0, 0.5): 7.39 mₑ in the ab plane and 130 along c, with a harmonic mean of 10.8. Their density-of-states mass, that of one band with both spins which would hold as many carriers as all their valleys do, is 5.20 mₑ. At the edge's own wavevector, the next band of its spin lies 0.09 eV higher. Among the states within 0.1 eV of the edge, that vertical distance falls to zero. The other spin's edge lies about 0.34 eV higher.", "HSE06 puts the conduction bottom at zone-boundary point k = (0, 0, 1.5), so the electrons' masses may differ from these.", "The gap of these bands, 0.78 eV, is well under HSE06's, 2.15, so their edges may be other states than the real ones, or have other shapes.", "The remaining notes are on the crystal's structure and ground state.", "The ground state's moments on plutonium are the spins alone, without the orbital moments that spin–orbit coupling brings. The real moments on plutonium, and their order, may be quite different, or they may vanish.", "A distortion to a lower symmetry strains the crystal by up to 1.1% and shifts atoms by up to 0.07 Å, which is averaged out in the structure that is given."]}, "run_times": {"this_property": ["r²SCAN single point with band energies, 5 runs (18 atoms, 5×5×5 k-mesh, spin-polarised): from 36 s (bands at 19 k-points) to 2.2 min (bands at 320 k-points) on 16 vCPUs (Intel Xeon), summing to 7.4 min.", "BoltzTraP2, band interpolation and Boltzmann transport (18 atoms, 8 bands, 326 irreducible k-points): 6 s on 4 vCPUs (AMD EPYC).", "Together these used 2.0 vCPU-hours."]}}